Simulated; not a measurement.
{"formula": "Ba4SrAg", "space_group": "P2_1/m", "property": "orbital make-up of the electronic states", "method": {"name": "r²SCAN, with Löwdin's projections of the states", "program": "our DFT code", "known_error": "In our tests on 61 crystals, our DFT code and VASP agreed within 0.05 eV on a centre and 1 point on a share nine times in ten, but another choice of orbitals often changes a share by 10 to 60% of itself, and typically moves a centre by 0.1 eV, or by 0.3 for an early metal's d and 0.7 for a metal's p."}, "notes": ["Our DFT code projects the states on free atoms' orbitals, made orthogonal by Löwdin's method, and our own script averages over energy, so counts and shares are approximate.", "A shell's centre is the mean energy of the middle 80% of its filled states, over all its element's atoms, and its marks are the means around their 10% and 90% points. Its count includes its share of the bonds, so a formally empty shell has one too.", "Energies are from the Fermi level, and states are counted down to −12 eV, or −17 for Ba 5p. A shell may have gaps between its marks, so its centre is a mean and needn't be a level. Weight in a distant band can pull a mark far out, and the centre too.", "Densities of states are of both spins, and are converged to about 5%, except beside narrow peaks and in dips. Those at the Fermi level are averaged over about 0.1 eV, so beside a steep edge they take in its tail.", "The rest of the states lies in shells that aren't named, such as most elements' outer s, or in no orbital, as between the atoms. Most metals' empty p shells aren't projected on, so their neighbours' counts and shares take in part of that weight.", "The empty d shells of Ba and Sr are projected on for the shares, and not for the counts.", "The d shells of Ba and Sr are wide enough to take in part of the neighbours' states, so their weight at the Fermi level can be too high.", "These states are calculated without spin–orbit coupling, which would split Ba 5p.", "The remaining notes are on the crystal's structure and ground state.", "r²SCAN can give a metal moments that are too large, or that the real one lacks, and can choose the wrong order."], "caution": "The crystal's structure or ground state is in some doubt; see the notes after the results.", "values": {"filled_shells": {"Ba 5p": {"electrons_per_atom": 6.0, "centre_eV": -14.61, "lower_mark_eV": -14.8, "upper_mark_eV": -14.4}, "Ag 4d": {"electrons_per_atom": 9.9, "centre_eV": -4.86, "lower_mark_eV": -4.9, "upper_mark_eV": -4.8}}, "states_at_the_fermi_level_per_eV_per_atom": 0.77, "mean_states_per_eV_per_atom_in_ranges_from_the_fermi_level": {"−1.5 to 0 eV": 0.83, "−0.3 to 0 eV": 1.13, "0 to 0.3 eV": 0.87, "0 to 1.5 eV": 1.54}, "shares_at_the_fermi_level_percent": {"Ba 5d": 66, "Sr 4d": 13, "Ag 4d": 1, "the rest": 20}, "states_at_the_fermi_level_per_eV_per_atom_of_its_element": {"Ba 5d": 0.76, "Sr 4d": 0.6, "Ag 4d": 0.026}}, "structure": {"cell": {"a": 7.199, "b": 8.712, "c": 10.761, "beta": 101.81}, "sites": [["Ba", "2e", 0.1161, 0.25, 0.0478], ["Ba", "2e", 0.7817, 0.25, 0.6598], ["Ba", "4f", 0.3466, 0.5129, 0.778], ["Sr", "2e", 0.217, 0.25, 0.4365], ["Ag", "2e", 0.6323, 0.25, 0.9589]], "relaxed_in": "r²SCAN", "starting_structure": "a calculated one from the Alexandria database"}, "ground_state": {"method": "r²SCAN", "program": "our DFT code", "energy_above_hull_meV_per_atom": 40, "magnetic_order": "ferromagnetic", "kind_of_order_is_decided_in_this_method": false}, "notes_on_the_results": {"notes": ["Within 1.5 eV of the Fermi level the density of states, per eV and atom and averaged over about 0.1 eV, is highest (2.04) at +0.95 eV. Within 1.5 eV of the Fermi level it is lowest (0.31) at −1.40 eV.", "The remaining notes are on the crystal's structure and ground state.", "The magnetic order is undecided, since a rougher run with opposed spins, which are slight within the atomic spheres, ended near or below parallel spins and wasn't followed up."]}, "run_times": {"this_property": ["Our DFT code, r²SCAN single point with density of states, 2 runs (12 atoms, 80 k-points, 560-point k-mesh for the density of states, spin-polarised): 12 min each on 16 vCPUs (AMD EPYC).", "Of these, the runs added for the analysis of the shells (methods run: r²SCAN) used 3.3 vCPU-hours.", "Of these, the runs added for the analysis of the Fermi level (methods run: r²SCAN) used 3.3 vCPU-hours.", "A calculation may also rest on runs that weren't added for it."]}}